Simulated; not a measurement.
{"formula": "Ba3GaBi", "space_group": "C2/m", "property": "magnetic moments under pressure", "method": {"name": "r²SCAN+rVV10, from cells of slightly less and more volume with the shape and atoms relaxed, at 0 K", "program": "dft", "known_error": "In our tests of r²SCAN on three strongly magnetic metals, the net moment's fall with pressure was within 12% of the measured one in two of them, but three times too small in YFe₂, and in 29 crystals whose d ln m/d ln V was 1 or more, another meta-GGA found no magnetic order in half, and typically differed by a factor of two in the rest."}, "notes": ["The values leave out spin–orbit coupling."], "caution": "The crystal's structure or ground state is in some doubt; see the notes after the results.", "structure": {"cell": {"a": 18.442, "b": 4.706, "c": 9.693, "beta": 96.01}, "sites": [["Ba", "4i", 0.049, 0, 0.1691], ["Ba", "4i", 0.2402, 0, 0.8126], ["Ba", "4i", 0.3928, 0, 0.4446], ["Ga", "4i", 0.215, 0, 0.4404], ["Bi", "4i", 0.3942, 0, 0.0812]], "relaxed_in": "r²SCAN+rVV10", "starting_structure": "a calculated one from the Alexandria database"}, "values": {"log_moment_slope_with_log_volume": 0.79, "hydrostatic_bulk_modulus_GPa": 19.7}, "ground_state": {"method": "r²SCAN+rVV10", "program": "dft", "energy_above_hull_meV_per_atom": 90, "magnetic_order": "ferromagnetic", "kind_of_order_is_decided_in_this_method": false}, "notes_on_the_results": {"notes": ["With 2% less and more volume (steps of 0.02 in ln V), and the shape and atoms relaxed, in the same magnetic order, the pressure changes by +0.41 and −0.38 GPa, which is a bulk modulus of 19.7 GPa. Each 1% of volume changes a by 0.33%, b by 0.28% and c by 0.35%, and the angles too.", "The integral of the spin density's size, which is 0.16 μB per atom, changes by −1.57% when squeezed and by +1.60% when stretched, so d ln m/d ln V is 0.79. The net moment changes by −0.007 and +0.007 μB per formula unit.", "The remaining notes are on the crystal's structure and ground state.", "The magnetic order is undecided, since the lowest states are too close to rank with confidence. DFT often gives a metal weak moments that the real one lacks, so this one's may not be real."]}, "run_times": {"this_property": ["r²SCAN+rVV10 relaxation in a fixed cell, 7 runs (10 atoms, 240 k-points, spin-polarised): from 81 s (3 steps) to 2.7 min (4 steps) on 16 vCPUs (Intel Xeon), summing to 13 min."]}}